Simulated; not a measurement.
{"formula": "La3OS2", "space_group": "P-3m1", "property": "optical response and colour of a metal", "method": {"name": "r²SCAN", "program": "dft", "known_error": "In our tests on 21 metals, its reflectance near 633 nm missed the measured one by 4 percentage points in the median, but by 19 to 28 in copper, TiN and AuAl₂, and in an earlier test by 38 in VN."}, "notes": ["The spectrum is that of independent particles, without local fields or spin–orbit coupling. The free electrons' damping isn't calculated, but taken as 0.1 eV. The transitions between bands are smeared by 0.1 eV, and their lifetimes, which would smooth peaks and dips, are left out.", "A reflectance is a flat surface's at normal incidence, and the colour is that of its mirror reflection in daylight. They and ε are means over polarisations. The film is free-standing and has that mean ε, and the sunlight is AM1.5G. The sphere is far smaller than the wavelength, and a value for a range is a mean over photon energy.", "r²SCAN misplaces the f levels of La, so the transitions from or to them are unreliable.", "The lowest plasmon is taken as the first energy at which ε₁ rises through zero with an ε₂ under 2, or under 5 if that zero is sharp. The strongest peak of energy loss can lie far higher. Over 8 eV ε₁ often grazes zero, so the plasmon can be many eV wide, and another zero could have counted. Its energy hasn't been tested against measurement."], "values": {"unscreened_plasma_energy_of_free_electrons_eV": 4.27, "least_unscreened_plasma_energy_over_polarisations_eV": 3.71, "polarisation_of_plasmon_and_onset": "along c", "lowest_plasmon_eV": 12.23, "interband_onset_eV": null, "reflectance_percent": {"450 nm": 19, "550 nm": 42, "633 nm": 68, "650 nm": 71}, "permittivity_at_633_nm": {"ε1": -4.6, "ε2": 2.6}, "interband_ε2": {"0.5 eV": 52, "0.75 eV": 28, "1 eV": 14, "1.25 eV": 8.0, "1.5 eV": 5.7, "2 eV": 2.2, "3 eV": 2.7, "5 eV": 2.4}, "plasmonic_quality_−ε1/ε2_at_633_nm": 1.8, "colour_CIELAB": {"L*": 72, "a*": 19, "b*": 38, "C*": 42}, "sunlight_absorbed_by_an_opaque_piece_percent": 38, "daylight_through_a_10_nm_film_percent": 78, "width_of_hyperbolic_range_eV": 0.0, "absorption_of_a_small_sphere_in_water_um2_per_um3": {"400 to 700 nm": 46, "700 to 1350 nm": 8.0}, "mean_interband_ε2_from_800_to_2500_nm": 19}, "structure": {"cell": {"a": 3.946, "c": 9.99}, "sites": [["La", "1a", 0, 0, 0], ["La", "2d", "1/3", "2/3", 0.3634], ["O", "1b", 0, 0, 0.5], ["S", "2d", "1/3", "2/3", 0.8179]], "relaxed_in": "r²SCAN", "starting_structure": "a calculated one from the Open Quantum Materials Database"}, "ground_state": {"method": "r²SCAN", "program": "dft", "energy_above_hull_meV_per_atom": 81, "magnetic_order": "none"}, "notes_on_the_results": {"notes": ["The free electrons' plasma energy is 4.27 eV (3.7 across c and 5.2 along c). The plasmon is given for light polarised along c, where the crystal conducts best. That polarisation's ε₁ first rises through zero at 2.35 eV, but with an ε₂ of 2.2 that is too damped to count as a plasmon. With such a loss a zero counts only if its width is under a fifth of its energy, and this one's width is 0.75 eV. The lowest zero that is sharp, or has little loss, is the plasmon at 12.23 eV.", "Up to 8 eV, the mean ε₂ of the transitions between bands has local peaks of 3.0 at 2.8 eV and 7.6 at 5.9 eV. For light polarised along c, the ε₂ of the transitions between bands is already over 1 at 0.3 eV, the lowest energy that is looked at, so no onset is given. A clear window, in which it stays under 1 just above the plasmon, is looked for only where the plasmon lies under 5 eV.", "At 633 nm, depending on the polarisation, it reflects 70% across c and 65% along c, a contrast of 5 points.", "Between 0.5 and 5 eV, a small sphere of it in water absorbs with its most prominent peak at 2.13 eV, where its cross-section for each volume is 91 μm² per μm³ and ε is −3.3 + 2.2i for the polarisation that absorbs most. The sphere's plasmon needs ε₁ near −3.5 and a small ε₂.", "From 2.35 eV to 2.45 eV, ε₁ is negative for one polarisation and positive for another. But to count as hyperbolic it has to be larger in size than ε₂ in both, and no such range is 0.05 eV wide. Within that stretch it comes nearest at 2.41 eV, where ε is −0.34 + 2.0i across c and 0.31 + 2.3i along c."]}, "run_times": {"this_property": ["r²SCAN single point with independent-particle optics (6 atoms, 605 k-points, 101 bands, k·p interpolation between the k-points): 46 s on 4 vCPUs (Intel Xeon)."]}}